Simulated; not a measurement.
{"formula": "Ti2NbPt", "space_group": "P4_2/mmc", "property": "Bader charges", "method": {"name": "r²SCAN, with Bader's analysis of the density", "program": "our DFT code", "known_error": "In our tests on over 100 crystals, our DFT code's and VASP's mean charges of an element differed by 0.01 e in the median, and by about 0.3 e at most, in perchlorates, where our DFT code's match a calculation with all the electrons."}, "notes": ["A Bader charge is not an oxidation state: in a salt it's usually smaller, and in an alloy it also counts how the atoms share the space.", "Our own script averages the atoms' charges, and gives any maximum of the density on a bond between two like atoms of a non-metal or metalloid to those atoms.", "Electrons between the atoms, as in an electride, count as an atom's unless the density has a maximum there.", "The values leave out spin–orbit coupling."], "caution": "The crystal's structure or ground state is in some doubt; see the notes after the results.", "values": {"mean_charges_e": {"Ti": 1.01, "Nb": 0.54, "Pt": -2.56}, "mean_basin_volumes_Å3": {"Ti": 11.7, "Nb": 16.0, "Pt": 26.2}}, "structure": {"cell": {"a": 5.083, "c": 5.074}, "sites": [["Ti", "4j", 0.2483, 0, 0], ["Nb", "2f", 0.5, 0.5, 0.25], ["Pt", "2c", 0, 0.5, 0]], "relaxed_in": "r²SCAN", "starting_structure": "a calculated one from the Open Quantum Materials Database"}, "ground_state": {"method": "r²SCAN", "program": "our DFT code", "energy_above_hull_meV_per_atom": 6, "magnetic_order": "antiferromagnetic"}, "notes_on_the_results": {"notes": ["The remaining notes are on the crystal's structure and ground state.", "The crystal lies 6 meV per atom above another structure of this formula, one from OQMD in space group Ama2.", "DFT often gives a metal weak moments that the real one lacks, so this one's may not be real."]}, "run_times": {"this_property": ["Our DFT code, r²SCAN single point with Bader charges (16 atoms, 350 k-points, spin-polarised): 34 s on 16 vCPUs (AMD EPYC)."]}}